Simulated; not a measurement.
{"formula": "LiBaNpSe3", "space_group": "Cmcm", "property": "electric field gradients and quadrupole couplings", "method": {"name": "r²SCAN+rVV10", "program": "dft", "known_error": "In our tests on 74 crystals, none a known magnet or with a U, 83 quadrupole couplings lay typically 10% from the measured ones, but small ones can be far off, and in four salts with nearly degenerate d orbitals Fe's Mössbauer splittings were mostly 1.6 to 3 times too large."}, "notes": ["The gradients are for atoms at rest. Vzz is the tensor's principal value of largest size. A coupling is the size of eQVzz/h, for the isotope's tabulated quadrupole moment Q (Stone, IAEA, INDC(NDS)-0833, 2021). A site's number counts its element's sites in the structure's order.", "Spin–orbit coupling is left out, which can move the gradients at and beside Np. In our tests it moved some heavy elements' by next to nothing, and Bi's in Bi₂Se₃ by over half.", "The gradients are those of the magnetic state, whose order, uneven filling of the orbitals or slight distortion can give a site a gradient or an asymmetry that the structure's symmetry forbids. Where it makes a site's atoms differ, the largest is given. An NQR line leaves out the hyperfine field of that order, which would split it.", "The remaining notes are on the crystal's structure and ground state.", "A partly filled 5f shell has several states in r²SCAN, and a calculation can end in one that is up to 0.1 eV per atom above the lowest, with another gap and another ranking of the magnetic orders.", "The ground state's moments on neptunium are the spins alone, without the orbital moments that spin–orbit coupling brings. The real moments on neptunium, and their order, may be quite different, or they may vanish.", "r²SCAN puts the filled 5f levels of neptunium too high and the empty ones too low, so the real gap may be much wider than r²SCAN's.", "With spin–orbit coupling a gap in r²SCAN+rVV10 is usually too narrow, so it needn't be nearer the real one than the gap without.", "r²SCAN+rVV10 can choose the wrong magnetic order, or give one to a crystal that really has none."], "caution": "The crystal's structure or ground state is in some doubt; see the notes after the results.", "values": {"sites": {"Li": {"Vzz_1e21_V_per_m2": -0.042, "asymmetry": 0.02, "Vzz_axis": "along c", "isotope": "7Li", "quadrupole_coupling_size_MHz": 0.04, "highest_NQR_line_MHz": 0.02}, "Ba": {"Vzz_1e21_V_per_m2": -2.44, "asymmetry": 0.75, "isotope": "137Ba", "quadrupole_coupling_size_MHz": 13.9, "highest_NQR_line_MHz": 7.6}, "Np": {"Vzz_1e21_V_per_m2": null}, "Se1": {"Vzz_1e21_V_per_m2": -2.78, "asymmetry": 0.01}, "Se2": {"Vzz_1e21_V_per_m2": 2.58, "asymmetry": 0.44}}}, "structure": {"cell": {"a": 4.315, "b": 13.913, "c": 10.956}, "sites": [["Li", "4c", 0, 0.4716, 0.25], ["Ba", "4c", 0, 0.747, 0.25], ["Np", "4a", 0, 0, 0], ["Se", "4c", 0, 0.0709, 0.25], ["Se", "8f", 0, 0.3642, 0.0648]], "relaxed_in": "r²SCAN+rVV10", "starting_structure": "a calculated one from the Open Quantum Materials Database"}, "ground_state": {"method": "r²SCAN+rVV10", "program": "dft", "energy_above_hull_meV_per_atom": 0, "magnetic_order": "ferromagnetic", "kind_of_order_is_decided_in_this_method": false}, "notes_on_the_results": {"notes": ["In 10²¹ V/m², Vzz comes out as +7.73 (asymmetry 0.12) at Np. That isn't given as a value, since the f shell may be partly filled, and this calculation can't be relied on for which of its orbitals are filled.", "The remaining notes are on the crystal's structure and ground state.", "The magnetic order is undecided, since the lowest states are too close to rank with confidence.", "The gap depends on the order: in r²SCAN+rVV10 and on the same k-points, another state, with opposed spins and no net moment, has a gap that is 0.18 eV wider."]}, "run_times": {"this_property": ["r²SCAN+rVV10 single point with electric field gradients (12 atoms, 144 k-points, spin-polarised): 48 s on 16 vCPUs (Intel Xeon)."]}}